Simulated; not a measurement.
{"formula": "Ti2MoZn", "space_group": "Fm-3m", "property": "orbital make-up of the electronic states", "method": {"name": "r²SCAN, with Löwdin's projections of the states", "program": "our DFT code", "known_error": "In our tests on 61 crystals, our DFT code and VASP agreed within 0.05 eV on a centre and 1 point on a share nine times in ten, but another choice of orbitals often changes a share by 10 to 60% of itself, and typically moves a centre by 0.1 eV, or by 0.3 for an early metal's d and 0.7 for a metal's p."}, "notes": ["Our DFT code projects the states on free atoms' orbitals, made orthogonal by Löwdin's method, and our own script averages over energy, so counts and shares are approximate.", "A shell's centre is the mean energy of the middle 80% of its filled states, over all its element's atoms, and its marks are the means around their 10% and 90% points. Its count includes its share of the bonds, so a formally empty shell has one too.", "In our tests against measurement (in arXiv:1505.05245 and arXiv:2007.11150), r²SCAN put the d states of Zn and Cd 1.6 to 3.2 eV too high.", "Energies are from the Fermi level, and states are counted down to −17 eV. A shell may have gaps between its marks, so its centre is a mean and needn't be a level. Weight in a distant band can pull a mark far out, and the centre too.", "Densities of states are of both spins, and are converged to about 5%, except beside narrow peaks and in dips. Those at the Fermi level are averaged over about 0.1 eV, so beside a steep edge they take in its tail.", "The rest of the states lies in shells that aren't named, such as most elements' outer s, or in no orbital, as between the atoms. Most metals' empty p shells aren't projected on, so their neighbours' counts and shares take in part of that weight."], "values": {"filled_shells": {"Ti 3d": {"electrons_per_atom": 2.9, "centre_eV": -1.54, "lower_mark_eV": -3.7, "upper_mark_eV": -0.3}, "Mo 4d": {"electrons_per_atom": 5.7, "centre_eV": -1.65, "lower_mark_eV": -3.4, "upper_mark_eV": -0.8}, "Zn 3d": {"electrons_per_atom": 9.9, "centre_eV": -7.15, "lower_mark_eV": -7.2, "upper_mark_eV": -7.1}}, "states_at_the_fermi_level_per_eV_per_atom": 1.01, "mean_states_per_eV_per_atom_in_ranges_from_the_fermi_level": {"−1.5 to 0 eV": 1.25, "−0.3 to 0 eV": 0.94, "0 to 0.3 eV": 0.79, "0 to 1.5 eV": 0.85}, "shares_at_the_fermi_level_percent": {"Ti 3d": 58, "Mo 4d": 14, "Zn 3d": 1, "the rest": 27}, "states_at_the_fermi_level_per_eV_per_atom_of_its_element": {"Ti 3d": 1.18, "Mo 4d": 0.55, "Zn 3d": 0.031}}, "structure": {"cell": {"a": 6.28}, "sites": [["Ti", "8c", 0.25, 0.25, 0.25], ["Mo", "4a", 0, 0, 0], ["Zn", "4b", 0.5, 0.5, 0.5]], "relaxed_in": "r²SCAN", "starting_structure": "a calculated one from the Open Quantum Materials Database"}, "ground_state": {"method": "r²SCAN", "program": "our DFT code", "energy_above_hull_meV_per_atom": 37, "magnetic_order": "none"}, "notes_on_the_results": {"notes": ["Within 1.5 eV of the Fermi level the density of states, per eV and atom and averaged over about 0.1 eV, is highest (2.70) at −1.30 eV. It stays above half of that from −1.58 to −1.07 eV, which reaches beyond those 1.5 eV. Within 1.5 eV of the Fermi level it is lowest (0.22) at +0.80 eV.", "The remaining notes are on the crystal's structure and ground state.", "The crystal lies 37 meV per atom above another structure of this formula, one from OQMD in space group P4/mmm."]}, "run_times": {"this_property": ["Our DFT code, r²SCAN single point with density of states (4 atoms, 10×10×10 k-mesh, 18×18×18 k-mesh for the density of states): 12 s on 4 vCPUs (AMD EPYC)."]}}